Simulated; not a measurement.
{"material": "amorphous Hf₅₂Ba₄₈ oxide", "nominal_atomic_percent": {"Ba": 19.05, "Hf": 20.63, "O": 60.32}, "how_its_cells_were_made": "The learned potential PET-MAD-S 1.6 cooled 6 melts of about 100 atoms (starting temperature 4400 to 4500 K) at 98 to 99 K/ps, with its pressure corrected to DFT's, to 45% of their starting temperature, and then to 300 K in a few ps. VASP, in r²SCAN+rVV10 without spin, then relaxed each glass's atoms and volume at 0 K. Springs kept the hot anions from pairing. So fast a quench leaves more disorder than a real glass has, and the composition may really crystallise or unmix.", "cell": "Number 6 of 6. One cell's values scatter about the glass's.", "atoms_in_the_cell": {"Ba": 19, "Hf": 21, "O": 61}, "structure": {"method": "A learned potential's quench, last relaxed in r²SCAN+rVV10 by our DFT code.", "cubic_cell_side_angstrom": 12.083, "positions_angstrom": {"Ba": [[0.83, 11.96, 11.21], [1.93, 0.74, 7.92], [4.24, 3.0, 6.45], [3.36, 3.44, 10.54], [4.56, 10.24, 8.21], [6.37, 6.78, 10.26], [3.22, 7.95, 11.54], [6.56, 8.08, 2.23], [1.67, 8.97, 5.58], [10.87, 11.26, 3.74], [4.39, 12.07, 12.07], [10.17, 6.29, 4.49], [1.46, 5.54, 2.59], [10.31, 8.96, 0.07], [9.97, 7.42, 8.43], [10.15, 11.68, 8.07], [6.31, 11.71, 5.34], [9.94, 1.48, 11.58], [11.9, 5.44, 11.77]], "Hf": [[0.7, 9.2, 8.95], [4.82, 5.16, 1.18], [1.34, 9.76, 1.79], [5.3, 1.92, 2.9], [10.09, 2.49, 2.8], [8.53, 4.03, 9.13], [7.15, 4.53, 3.78], [2.96, 0.11, 4.2], [11.61, 3.47, 8.57], [6.66, 2.98, 11.6], [1.04, 5.06, 5.86], [7.94, 11.45, 1.68], [7.19, 10.19, 10.82], [6.68, 1.21, 8.69], [8.8, 4.76, 0.97], [12.03, 2.06, 5.23], [1.53, 6.07, 8.83], [8.34, 2.68, 6.14], [7.13, 6.4, 6.55], [4.35, 5.91, 4.47], [4.03, 6.73, 7.46]], "O": [[8.1, 4.75, 5.63], [8.05, 4.63, 11.11], [3.74, 10.9, 5.48], [8.06, 2.71, 0.92], [3.7, 7.43, 5.57], [3.98, 6.54, 2.67], [9.76, 3.25, 7.6], [9.05, 4.33, 3.06], [9.85, 2.24, 4.86], [2.93, 4.95, 0.58], [8.3, 8.63, 10.48], [8.71, 11.32, 11.86], [5.81, 7.65, 7.65], [11.62, 1.64, 9.33], [3.57, 6.22, 9.45], [1.04, 4.34, 9.75], [1.89, 1.38, 5.22], [9.82, 6.44, 0.9], [2.59, 5.18, 7.28], [0.68, 3.1, 6.92], [5.14, 4.12, 3.33], [7.98, 0.83, 6.91], [11.84, 1.64, 3.24], [5.25, 6.97, 0.45], [1.61, 10.68, 3.56], [8.13, 2.22, 10.03], [8.61, 10.0, 2.73], [0.57, 6.73, 4.9], [6.53, 0.37, 2.73], [5.04, 0.76, 7.69], [11.52, 0.37, 6.13], [3.68, 0.77, 2.41], [2.73, 4.73, 4.69], [2.07, 10.57, 9.02], [10.38, 4.58, 9.77], [5.24, 2.7, 1.01], [5.19, 5.35, 6.44], [7.02, 3.12, 7.81], [12.03, 5.67, 7.57], [6.47, 6.4, 4.41], [5.37, 9.45, 10.42], [4.6, 1.32, 4.7], [6.49, 10.35, 0.71], [9.46, 0.72, 2.19], [8.67, 7.54, 6.21], [5.48, 4.57, 11.37], [7.01, 5.33, 1.82], [7.92, 5.77, 8.33], [2.28, 7.93, 7.95], [5.66, 1.69, 10.42], [0.51, 7.39, 10.03], [11.8, 10.65, 1.32], [7.01, 2.61, 4.48], [0.99, 7.87, 1.42], [11.44, 10.14, 10.06], [11.88, 4.11, 4.58], [7.22, 11.4, 9.2], [10.63, 3.58, 1.09], [11.71, 9.33, 7.35], [2.51, 10.31, 0.38], [2.69, 1.09, 10.39]]}}, "density": {"method": "The volume that VASP's r²SCAN+rVV10 gave after the learned potential's quench.", "known_error": "It was 4% from the measured density (root mean square) in 45 oxide glasses and dense films.", "g_per_cm3": 6.9}, "thermal_conductivity": {"method": "Calculated by the harmonic theory of Allen and Feldman, in r²SCAN+rVV10 without spin, by our plane-wave PAW DFT code. That relaxed the cell's atoms again at its volume, to 0.003 eV/Å, and found its force constants by perturbation theory, at 500 eV and Γ. They were interpolated to 4×4×4 wavevectors, with the long-ranged forces of the Born charges. A mode's diffusivity sums its couplings to the others by the heat flux, and we gave that sum's delta function a Gaussian's standard deviation of 0.83 meV, which is four spacings of the lower half of the modes. The modes have Bose–Einstein statistics, and the structure is frozen at every temperature. Anharmonicity, the long free paths of sound waves, any electrons' heat and a film's interfaces are left out.", "known_error": "It usually reads low, and it failed its check on films. For about 55 bulk oxide glasses at room temperature, it gave a median 0.8 of the measured value, and 0.65 to 1.1 for eight in ten. About a quarter of those were measured as diffusivities, which we multiplied by our own heat capacities. For 19 oxide and nitride films the median was 0.8 too, but that range was 0.5 to 1.6, and it predicted the changes between one laboratory's films no better than assuming none. In–Zn and In–Ga–Zn oxides read 0.45 to 0.75, and no oxide of Hf or Zr could be checked. Other temperatures are nearly unchecked, and the cold values can be much lower still, as Si₃N₄'s was at 100 K.", "at_300_k_w_per_m_k": 0.503, "along_x_y_and_z_at_300_k_w_per_m_k": [0.52, 0.436, 0.554], "by_temperature_w_per_m_k": {"100 K": 0.298, "150 K": 0.378, "200 K": 0.436, "250 K": 0.476, "300 K": 0.503, "400 K": 0.537, "500 K": 0.555, "600 K": 0.566}}, "dielectric_response": {"method": "Perturbation theory in r²SCAN+rVV10 by our DFT code, on a shifted 2×2×2 mesh, with the ions' part from the harmonic modes at Γ. One soft mode can dominate that part in a cell.", "known_error": "These weren't themselves checked against measurements. In 356 oxide cells both constants were a median 2% above those of a method in VASP, whose static constant erred by about 25% against measured oxides. That one was 1.6 to 1.8 times too high for five of nine films with much La or Zr, and only 0.4 to 0.6 of the four highest measured constants, those of Nb₂O₅, SrTa₂O₆, LaLuO₃ and a bismuth borate.", "electronic_dielectric_constant": 3.59, "static_dielectric_constant": 15.3, "mean_born_charges_e": {"Ba": 2.71, "Hf": 4.33, "O": -2.33}}, "run_times": ["r²SCAN+rVV10 relaxation, perturbation theory with a field and Allen–Feldman sums in our DFT code (101 atoms): 1,067 s on 16 vCPUs (AMD EPYC)."]}